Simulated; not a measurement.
{"material": "amorphous SiO₂/largely crystalline HfO₂ with an oxide layer of 75% Zr and 25% Mg", "family": "dipole layers between amorphous silica and largely crystalline hafnia", "design": {"dopant": "Mg", "codopant": "Zr", "share": 75}, "added_cations_1e14_per_cm2": {"Mg": 1.81, "Zr": 5.44}, "method": "Learned potentials made this structure. NEP89 quenched the two films, and PET-MAD relaxed them, and then, with every mass set to 25 u, melted the middle of the stack at 5000 K, held it at 3200 K for 4.5 ps, cooled it to 1400 K in 9 ps and then to 100 K, and relaxed it. r²SCAN at 500 eV (PAW, Γ point, dipole correction) then relaxed it for up to 12 steps, towards 0.12 eV/Å. Atoms tagged 0 stayed where the potentials put them, and those tagged 2 moved as one body. The undoped stacks' and crystalline oxides' values were calculated beforehand in the DFT code, with the same PAW files. A threshold shift is the vacuum step of a blank, which is the same stack with a layer of HfO₂, less this stack's.", "check_against_measurements": "This method missed its check: for six elements, differences between mean shifts were 0.32 V off, where 0.25 was allowed and predicting no change gives 0.44. That supports a large change's direction, and not its size. The other quantities are unchecked. No measured shift was compared for Zr.", "limits": "There is no silicon channel, gate metal or fixed charge, and the layer was put at the interface by hand. The potentials have no explicit long-range electrostatics. PET-MAD's energies favour large dipoles more than r²SCAN's do, so it probably exaggerates differences between layers. The slab's free faces can set its gap. The melt's height is fixed by an assumed volume for each oxide, which the added thickness mostly repeats.", "note": "This is one small glass. Its step scatters from glass to glass by 0.6 to 1.2 V, depending on the layer, so only the mean of many is a prediction. A state's shares are as the DFT code divides it among the atoms, and another division would give other shares.", "zero_of_the_shifts": "The blank only adds HfO₂ to HfO₂, which should shift nothing, yet its vacuum step lies 0.26 ± 0.05 V from that of the stack with no layer, for an unknown cause. So the zero of these shifts is unsure by about that much, and those from the blank were mostly more negative than the measured ones. This layer's mean shift is negative from the blank and positive from the stack with no layer, so the calculation doesn't show which way it moves a threshold.", "threshold_shift_of_all_cells_V": {"mean": -0.092, "standard_error": 0.061, "cells": 128, "mean_from_the_stack_with_no_layer": 0.173}, "r2SCAN": {"vacuum_step_hafnia_less_silica_eV": -0.48, "slab_gap_eV": 3.671, "highest_filled_state_shares": {"O": 0.94, "Si": 0.02, "Hf": 0.03, "Zr": 0.0, "Mg": 0.01}, "lowest_empty_state_shares": {"O": 0.38, "Si": 0.01, "Hf": 0.08, "Zr": 0.52, "Mg": 0.01}, "threshold_shift_V": -0.916, "largest_force_left_eV_per_angstrom": 0.06, "dopants": {"Mg": {"effective_coordination_number": 4.15, "oxygen_bond_angstrom": 2.011, "share_of_its_oxygens_on_Si": 0.44, "share_of_its_oxygens_on_Hf": 0.56}, "Zr": {"effective_coordination_number": 5.3, "oxygen_bond_angstrom": 2.081, "share_of_its_oxygens_on_Si": 0.33, "share_of_its_oxygens_on_Hf": 0.7}}, "Si_O_Si_bridges": 41, "oxygens_on_one_Si": 14, "O_O_bonds": 0}, "structure_from_the_learned_potentials": {"cell_angstrom": [10.5, 10.5, 29.0], "elements": "O O Si O Si O O O O O Si Si O O O O O O O Si O O Si O O O O O Si O O O O Si O Si O Si O O Si O O O Si O O O Si O Si Si Si Si Si O O O O O O O O O Si Si Si Si O Si O Si O O O Hf O O O O O O O Hf Hf O O O O O Hf Hf O O O O O O Hf Hf O O Hf O Hf O O Hf Hf O Hf Hf O O Hf O Hf O O Hf O O O O O O Hf O Hf O O Hf O O O Hf O Hf Hf O O Hf Hf O O O O Zr O Mg O Zr O Mg O O Zr O Zr Zr O O O O O Zr", "tags": "1110110010000111110001001100101010111010100110110100000000110000011111112122121211122221112122111121111112211221122212222121222211221112112221121111111111111111111111", "positions_angstrom": [[9.243, 2.111, 10.811], [10.343, 3.952, 9.505], [1.084, 0.623, 9.262], [2.556, 7.418, 8.838], [0.213, 2.909, 10.694], [5.261, 1.738, 18.673], [2.048, 0.667, 8.011], [3.734, 3.728, 6.078], [1.354, 9.666, 9.926], [0.396, 8.59, 7.794], [4.088, 7.032, 8.488], [5.14, 9.681, 6.959], [4.251, 5.845, 7.401], [2.755, 4.149, 14.098], [4.831, 10.495, 14.017], [3.445, 1.89, 12.878], [0.24, 7.39, 10.15], [0.297, 7.089, 12.812], [7.866, 5.01, 7.689], [4.957, 4.532, 6.762], [5.914, 10.472, 8.161], [7.958, 0.077, 9.748], [1.022, 4.642, 8.652], [4.654, 8.32, 7.698], [5.322, 3.663, 13.635], [6.402, 8.633, 10.211], [7.579, 8.41, 7.99], [7.849, 2.363, 8.428], [6.434, 2.895, 18.557], [9.134, 9.117, 5.917], [2.605, 0.937, 15.248], [1.551, 3.405, 7.74], [7.148, 4.312, 10.036], [1.189, 8.236, 9.142], [9.952, 4.22, 14.327], [9.847, 7.125, 11.485], [6.168, 8.586, 12.805], [7.139, 3.821, 8.508], [6.706, 6.326, 11.677], [9.204, 5.132, 5.546], [3.279, 5.581, 10.855], [6.347, 9.361, 5.884], [3.873, 10.435, 6.286], [2.112, 5.077, 9.788], [5.37, 8.965, 14.133], [7.524, 7.031, 5.802], [9.155, 5.679, 11.257], [1.352, 1.819, 10.32], [2.306, 0.413, 6.428], [2.286, 9.884, 13.272], [7.704, 5.474, 6.14], [7.001, 9.549, 8.984], [0.225, 5.644, 5.933], [2.143, 3.384, 6.198], [7.676, 8.526, 6.364], [5.615, 3.677, 7.979], [6.231, 4.824, 5.734], [2.024, 1.841, 5.694], [4.446, 6.339, 9.942], [10.095, 0.913, 8.658], [0.423, 7.21, 5.477], [0.58, 5.734, 7.527], [1.295, 9.807, 5.762], [1.266, 4.502, 5.369], [0.193, 8.676, 6.202], [6.97, 7.927, 11.563], [7.658, 5.032, 11.383], [8.746, 1.418, 9.387], [10.152, 0.916, 13.285], [3.314, 0.572, 13.802], [3.761, 4.213, 11.594], [3.839, 3.48, 13.056], [9.199, 6.89, 21.796], [1.771, 5.758, 17.777], [7.45, 9.643, 23.57], [5.702, 8.354, 23.19], [3.842, 0.039, 19.961], [2.204, 4.371, 21.607], [0.444, 8.515, 18.647], [3.953, 1.96, 23.629], [0.646, 3.152, 19.518], [4.058, 8.068, 14.578], [7.644, 4.886, 15.625], [9.206, 3.112, 23.195], [0.451, 0.527, 22.096], [5.707, 4.362, 21.61], [0.455, 1.961, 23.624], [9.136, 9.714, 15.638], [0.484, 0.229, 20.029], [9.438, 1.236, 18.265], [9.2, 8.355, 23.189], [9.177, 9.986, 19.4], [3.947, 9.645, 23.564], [7.451, 7.203, 23.617], [3.874, 5.62, 19.917], [7.067, 2.442, 17.066], [4.079, 6.109, 16.644], [5.187, 8.149, 18.954], [7.451, 5.772, 22.09], [0.775, 2.24, 17.767], [7.43, 0.159, 20.051], [8.592, 8.173, 11.66], [5.651, 10.108, 19.225], [4.465, 3.067, 16.056], [2.089, 9.692, 19.358], [3.948, 7.205, 23.616], [3.951, 4.4, 23.562], [2.109, 4.635, 19.451], [6.399, 3.438, 15.272], [0.447, 9.646, 23.561], [3.95, 5.774, 22.09], [8.424, 0.989, 16.459], [8.434, 8.195, 18.797], [7.455, 1.958, 23.631], [3.952, 0.527, 22.102], [0.453, 4.401, 23.558], [1.254, 7.531, 16.984], [5.705, 9.613, 21.612], [2.202, 6.893, 21.792], [5.706, 3.109, 23.197], [2.204, 1.641, 21.808], [7.424, 2.842, 19.754], [5.701, 6.887, 21.8], [1.15, 8.684, 15.297], [2.199, 9.617, 21.606], [9.204, 4.366, 21.607], [2.204, 3.112, 23.192], [5.704, 1.638, 21.815], [2.813, 4.619, 16.185], [7.528, 5.945, 19.964], [9.202, 1.641, 21.811], [7.453, 0.524, 22.103], [2.839, 8.459, 17.743], [1.668, 6.229, 15.137], [2.768, 3.258, 17.965], [2.2, 8.357, 23.186], [6.523, 6.968, 17.322], [5.719, 6.085, 19.12], [0.45, 5.776, 22.085], [7.456, 4.399, 23.565], [9.195, 9.616, 21.61], [9.307, 6.378, 19.101], [4.715, 7.988, 16.855], [0.452, 7.205, 23.612], [9.637, 6.891, 16.873], [7.826, 2.056, 14.707], [0.818, 3.801, 16.478], [2.135, 7.748, 13.676], [0.491, 5.842, 20.014], [9.223, 3.235, 19.935], [2.762, 6.543, 12.08], [7.948, 8.314, 16.725], [4.77, 10.154, 17.24], [1.031, 4.97, 13.408], [10.35, 1.511, 15.988], [7.443, 10.081, 17.597], [3.868, 1.458, 17.147], [5.792, 4.339, 18.234], [0.544, 0.082, 14.765], [9.551, 4.926, 16.188], [0.44, 3.551, 12.124], [2.062, 0.68, 17.909], [9.192, 4.608, 18.177], [6.294, 8.706, 15.45], [7.759, 3.892, 12.503], [9.211, 2.732, 13.248]]}, "structure_after_r2SCAN": {"cell_angstrom": [10.5, 10.5, 29.0], "elements": "O O Si O Si O O O O O Si Si O O O O O O O Si O O Si O O O O O Si O O O O Si O Si O Si O O Si O O O Si O O O Si O Si Si Si Si Si O O O O O O O O O Si Si Si Si O Si O Si O O O Hf O O O O O O O Hf Hf O O O O O Hf Hf O O O O O O Hf Hf O O Hf O Hf O O Hf Hf O Hf Hf O O Hf O Hf O O Hf O O O O O O Hf O Hf O O Hf O O O Hf O Hf Hf O O Hf Hf O O O O Zr O Mg O Zr O Mg O O Zr O Zr Zr O O O O O Zr", "tags": "1110110010000111110001001100101010111010100110110100000000110000011111112122121211122221112122111121111112211221122212222121222211221112112221121111111111111111111111", "positions_angstrom": [[9.219, 2.122, 10.792], [10.339, 3.949, 9.49], [1.079, 0.618, 9.261], [2.556, 7.418, 8.838], [0.193, 2.909, 10.684], [5.176, 1.787, 18.52], [2.048, 0.667, 8.011], [3.734, 3.728, 6.078], [1.355, 9.663, 9.925], [0.396, 8.59, 7.794], [4.088, 7.032, 8.488], [5.14, 9.681, 6.959], [4.251, 5.845, 7.401], [2.676, 4.185, 14.006], [4.736, 10.547, 13.887], [3.336, 1.926, 12.764], [0.214, 7.384, 10.115], [0.244, 7.044, 12.753], [7.866, 5.01, 7.689], [4.957, 4.532, 6.762], [5.914, 10.472, 8.161], [7.952, 0.072, 9.755], [1.022, 4.642, 8.652], [4.654, 8.32, 7.698], [5.242, 3.672, 13.53], [6.376, 8.62, 10.175], [7.579, 8.41, 7.99], [7.849, 2.363, 8.428], [6.331, 2.961, 18.438], [9.134, 9.117, 5.917], [2.508, 0.989, 15.13], [1.551, 3.405, 7.74], [7.096, 4.315, 10.026], [1.189, 8.236, 9.142], [9.843, 4.262, 14.245], [9.802, 7.108, 11.431], [6.123, 8.634, 12.731], [7.139, 3.821, 8.508], [6.669, 6.333, 11.683], [9.204, 5.132, 5.546], [3.263, 5.62, 10.82], [6.347, 9.361, 5.884], [3.873, 10.435, 6.286], [2.098, 5.109, 9.762], [5.293, 9.027, 14.033], [7.524, 7.031, 5.802], [9.102, 5.672, 11.187], [1.332, 1.818, 10.314], [2.306, 0.413, 6.428], [2.193, 9.919, 13.171], [7.704, 5.474, 6.14], [7.001, 9.549, 8.984], [0.225, 5.644, 5.933], [2.143, 3.384, 6.198], [7.676, 8.526, 6.364], [5.615, 3.677, 7.979], [6.231, 4.824, 5.734], [2.024, 1.841, 5.694], [4.458, 6.348, 9.928], [10.086, 0.895, 8.656], [0.423, 7.21, 5.477], [0.58, 5.734, 7.527], [1.295, 9.807, 5.762], [1.266, 4.502, 5.369], [0.193, 8.676, 6.202], [6.938, 7.927, 11.532], [7.61, 5.037, 11.366], [8.739, 1.41, 9.383], [10.064, 0.894, 13.17], [3.211, 0.611, 13.688], [3.708, 4.237, 11.524], [3.751, 3.5, 12.975], [9.069, 6.966, 21.645], [1.676, 5.824, 17.652], [7.32, 9.719, 23.419], [5.572, 8.43, 23.039], [3.716, 0.135, 19.8], [2.074, 4.446, 21.455], [0.333, 8.618, 18.484], [3.824, 2.036, 23.478], [0.522, 3.218, 19.375], [3.986, 8.123, 14.462], [7.527, 4.963, 15.496], [9.076, 3.188, 23.043], [0.321, 0.602, 21.944], [5.578, 4.438, 21.458], [0.325, 2.036, 23.472], [9.066, 9.763, 15.554], [0.371, 0.307, 19.883], [9.327, 1.301, 18.123], [9.07, 8.431, 23.037], [9.066, 10.049, 19.266], [3.817, 9.72, 23.413], [7.321, 7.279, 23.466], [3.735, 5.698, 19.776], [7.002, 2.524, 16.959], [3.988, 6.173, 16.544], [5.08, 8.22, 18.825], [7.321, 5.847, 21.939], [0.653, 2.304, 17.632], [7.317, 0.225, 19.904], [8.56, 8.167, 11.616], [5.543, 10.177, 19.093], [4.377, 3.112, 15.947], [1.973, 9.768, 19.218], [3.819, 7.281, 23.465], [3.822, 4.476, 23.411], [1.981, 4.697, 19.314], [6.307, 3.489, 15.166], [0.317, 9.722, 23.41], [3.82, 5.849, 21.939], [8.308, 1.035, 16.343], [8.345, 8.249, 18.681], [7.326, 2.034, 23.48], [3.822, 0.602, 21.951], [0.323, 4.477, 23.406], [1.154, 7.595, 16.883], [5.575, 9.689, 21.46], [2.072, 6.969, 21.641], [5.576, 3.184, 23.046], [2.074, 1.716, 21.657], [7.303, 2.903, 19.649], [5.571, 6.963, 21.649], [1.053, 8.723, 15.188], [2.069, 9.692, 21.455], [9.074, 4.441, 21.456], [2.074, 3.188, 23.041], [5.575, 1.713, 21.664], [2.734, 4.68, 16.084], [7.382, 6.007, 19.822], [9.072, 1.717, 21.659], [7.323, 0.6, 21.952], [2.742, 8.515, 17.626], [1.619, 6.284, 15.021], [2.66, 3.308, 17.842], [2.07, 8.433, 23.034], [6.424, 7.043, 17.203], [5.575, 6.142, 18.987], [0.321, 5.851, 21.933], [7.326, 4.475, 23.414], [9.066, 9.692, 21.458], [9.159, 6.413, 18.986], [4.625, 8.059, 16.737], [0.322, 7.281, 23.461], [9.533, 6.929, 16.763], [7.689, 2.065, 14.596], [0.728, 3.876, 16.363], [2.072, 7.783, 13.592], [0.364, 5.912, 19.865], [9.105, 3.276, 19.803], [2.748, 6.614, 12.005], [7.862, 8.365, 16.617], [4.649, 10.216, 17.092], [0.934, 5.009, 13.362], [10.215, 1.618, 15.818], [7.325, 10.132, 17.475], [3.745, 1.512, 17.032], [5.668, 4.395, 18.103], [0.444, 0.12, 14.68], [9.419, 4.97, 16.087], [0.404, 3.549, 12.111], [1.928, 0.736, 17.751], [9.066, 4.638, 18.063], [6.212, 8.79, 15.344], [7.702, 3.896, 12.481], [9.143, 2.722, 13.213]]}, "run_times": ["melt and quench of 2 cells with the learned potential PET-MAD, 64 runs (166 atoms): 2,265 to 5,915 s each on 4 vCPUs (AMD EPYC, Intel Xeon).", "r²SCAN relaxation, 128 runs (166 atoms): 116 to 1,186 s each on 16 vCPUs (AMD EPYC, Intel Xeon).", "HSE06 single point, 4 runs (166 atoms): 663 to 795 s each on 16 vCPUs (AMD EPYC, Intel Xeon)."]}